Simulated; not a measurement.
{"formula": "SrAgSbSe3", "space_group": "P2_1/m", "property": "infrared spectrum", "method": {"name": "r²SCAN+rVV10, from the harmonic vibrations at Γ and the Born charges, with the response to a field in r²SCAN", "program": "dft", "known_error": "In our tests of r²SCAN on 200 measured infrared and Raman lines of 41 crystals, half of the frequencies were within 1.6% and nine in ten within 7%, soft ones worst, but no intensity was compared with a measurement."}, "notes": ["By symmetry, the optical modes are 12Ag + 6Bg, seen in Raman spectra alone; and 5Au + 10Bu, seen in infrared spectra alone.", "Only a few kinds of bond are examined in naming a mode's motion, so it may also stretch others.", "The lines are at their harmonic, transverse frequencies. Stability away from Γ wasn't calculated. Intensities are areas, averaged over directions and for a mole of the formula as it's written. A relative one has the largest as 100, and is null where symmetry forbids the line. Brackets give the direction of the field that is absorbed. Only the main shares of the kinetic energy are given.", "The values leave out spin–orbit coupling.", "The remaining notes are on the crystal's structure and ground state.", "r²SCAN+rVV10 puts Cu's and Ag's filled d levels too high, so such a compound's gap is typically 0.6 to 1.1 eV too narrow, and can close."], "values": {"infrared_active_lines": 15, "strongest_line_cm-1": 31, "its_intensity_km_per_mol": 718, "total_intensity_km_per_mol": 2207, "highest_polar_longitudinal_frequency_cm-1": 197, "lines": [{"frequency_cm-1": 31, "symmetry": "Au (∥ b)", "relative_intensity": 100, "raman_active": false, "kinetic_energy": "Sb 47%, Se 43%", "motion": "stretches Sb–Se"}, {"frequency_cm-1": 33, "symmetry": "Bu (⊥ b)", "relative_intensity": 0, "raman_active": false, "kinetic_energy": "Ag 46%, Se 34%"}, {"frequency_cm-1": 36, "symmetry": "Bg", "relative_intensity": null, "raman_active": true, "kinetic_energy": "Sb 97%", "motion": "stretches Sb–Se"}, {"frequency_cm-1": 41, "symmetry": "Ag", "relative_intensity": null, "raman_active": true, "kinetic_energy": "Sb 41%, Sr 29%, Se 21%"}, {"frequency_cm-1": 47, "symmetry": "Au (∥ b)", "relative_intensity": 3, "raman_active": false, "kinetic_energy": "Ag 51%, Sb 30%, Se 18%"}, {"frequency_cm-1": 61, "symmetry": "Ag", "relative_intensity": null, "raman_active": true, "kinetic_energy": "Ag 34%, Sr 27%, Se 26%"}, {"frequency_cm-1": 63, "symmetry": "Bg", "relative_intensity": null, "raman_active": true, "kinetic_energy": "Se 47%, Sr 45%"}, {"frequency_cm-1": 70, "symmetry": "Bu (⊥ b)", "relative_intensity": 12, "raman_active": false, "kinetic_energy": "Ag 56%, Se 36%"}, {"frequency_cm-1": 75, "symmetry": "Ag", "relative_intensity": null, "raman_active": true, "kinetic_energy": "Ag 40%, Sb 40%"}, {"frequency_cm-1": 76, "symmetry": "Bu (⊥ b)", "relative_intensity": 13, "raman_active": false, "kinetic_energy": "Sb 47%, Se 32%, Sr 17%"}, {"frequency_cm-1": 89, "symmetry": "Ag", "relative_intensity": null, "raman_active": true, "kinetic_energy": "Se 62%, Ag 20%"}, {"frequency_cm-1": 93, "symmetry": "Au (∥ b)", "relative_intensity": 9, "raman_active": false, "kinetic_energy": "Se 41%, Sr 40%, Ag 19%"}, {"frequency_cm-1": 94, "symmetry": "Bg", "relative_intensity": null, "raman_active": true, "kinetic_energy": "Se 72%, Ag 28%"}, {"frequency_cm-1": 103, "symmetry": "Bu (⊥ b)", "relative_intensity": 55, "raman_active": false, "kinetic_energy": "Sr 52%, Se 36%"}, {"frequency_cm-1": 103, "symmetry": "Ag", "relative_intensity": null, "raman_active": true, "kinetic_energy": "Ag 61%, Sr 21%"}, {"frequency_cm-1": 108, "symmetry": "Ag", "relative_intensity": null, "raman_active": true, "kinetic_energy": "Se 70%, Sr 23%", "motion": "stretches Sb–Se"}, {"frequency_cm-1": 110, "symmetry": "Bg", "relative_intensity": null, "raman_active": true, "kinetic_energy": "Sr 41%, Se 34%, Ag 25%"}, {"frequency_cm-1": 115, "symmetry": "Bu (⊥ b)", "relative_intensity": 56, "raman_active": false, "kinetic_energy": "Sr 66%, Se 31%"}, {"frequency_cm-1": 120, "symmetry": "Ag", "relative_intensity": null, "raman_active": true, "kinetic_energy": "Se 46%, Sr 41%"}, {"frequency_cm-1": 120, "symmetry": "Au (∥ b)", "relative_intensity": 22, "raman_active": false, "kinetic_energy": "Se 66%, Sr 30%", "motion": "stretches Ag–Se"}, {"frequency_cm-1": 133, "symmetry": "Au (∥ b)", "relative_intensity": 12, "raman_active": false, "kinetic_energy": "Se 88%", "motion": "stretches Sb–Se"}, {"frequency_cm-1": 134, "symmetry": "Bu (⊥ b)", "relative_intensity": 2, "raman_active": false, "kinetic_energy": "Se 60%, Ag 29%", "motion": "stretches Ag–Se"}, {"frequency_cm-1": 136, "symmetry": "Bu (⊥ b)", "relative_intensity": 5, "raman_active": false, "kinetic_energy": "Se 80%", "motion": "stretches Ag–Se and Sb–Se"}, {"frequency_cm-1": 137, "symmetry": "Bg", "relative_intensity": null, "raman_active": true, "kinetic_energy": "Se 93%", "motion": "stretches Sb–Se"}, {"frequency_cm-1": 138, "symmetry": "Ag", "relative_intensity": null, "raman_active": true, "kinetic_energy": "Se 84%", "motion": "stretches Ag–Se"}, {"frequency_cm-1": 143, "symmetry": "Ag", "relative_intensity": null, "raman_active": true, "kinetic_energy": "Se 90%"}, {"frequency_cm-1": 147, "symmetry": "Bg", "relative_intensity": null, "raman_active": true, "kinetic_energy": "Se 51%, Ag 39%", "motion": "stretches Ag–Se"}, {"frequency_cm-1": 151, "symmetry": "Ag", "relative_intensity": null, "raman_active": true, "kinetic_energy": "Se 54%, Sr 22%"}, {"frequency_cm-1": 151, "symmetry": "Bu (⊥ b)", "relative_intensity": 2, "raman_active": false, "kinetic_energy": "Se 81%", "motion": "stretches Sb–Se"}, {"frequency_cm-1": 159, "symmetry": "Bu (⊥ b)", "relative_intensity": 8, "raman_active": false, "kinetic_energy": "Se 78%, Sb 18%", "motion": "stretches Sb–Se"}, {"frequency_cm-1": 166, "symmetry": "Ag", "relative_intensity": null, "raman_active": true, "kinetic_energy": "Se 88%", "motion": "stretches Sb–Se"}, {"frequency_cm-1": 174, "symmetry": "Ag", "relative_intensity": null, "raman_active": true, "kinetic_energy": "Sb 51%, Se 44%", "motion": "stretches Sb–Se"}, {"frequency_cm-1": 176, "symmetry": "Bu (⊥ b)", "relative_intensity": 9, "raman_active": false, "kinetic_energy": "Se 46%, Sb 45%", "motion": "stretches Sb–Se"}]}, "structure": {"cell": {"a": 8.382, "b": 4.177, "c": 9.255, "beta": 104.38}, "sites": [["Ag", "2e", 0.0869, 0.25, 0.0869], ["Sr", "2e", 0.1999, 0.25, 0.7532], ["Sb", "2e", 0.6779, 0.25, 0.6513], ["Se", "2e", 0.0975, 0.25, 0.3834], ["Se", "2e", 0.5631, 0.25, 0.3448], ["Se", "2e", 0.7409, 0.25, 0.9867]], "relaxed_in": "r²SCAN+rVV10", "starting_structure": "a calculated one from the Alexandria database"}, "ground_state": {"method": "r²SCAN+rVV10", "program": "dft", "energy_above_hull_meV_per_atom": 56, "magnetic_order": "none"}, "notes_on_the_results": {"notes": ["The Born charges, as means over directions and each element's atoms, are 0.86 for Ag, 3.10 for Sr, 5.12 for Sb and −3.03 for Se. A line's dipole needn't follow from the mean Born charges, since their principal values run from 0.46 to 1.09 for Ag, from 2.67 to 3.87 for Sr, from 2.46 to 7.24 for Sb and from −4.64 to −1.68 for Se."]}, "run_times": {"this_property": ["r²SCAN+rVV10 finite-difference Γ-point phonons with their ground state, 2 runs (12 atoms): 1.7 min (72 k-points) and 4.3 min (300 k-points) on 16 vCPUs (AMD EPYC).", "r²SCAN DFPT permittivity and Born charges with their ground state (12 atoms, 72 k-points, 330-point k-mesh for the density and further k-points of its own for the field's response): 2.1 min on 16 vCPUs (AMD EPYC).", "Together these used 2.2 vCPU-hours."]}}